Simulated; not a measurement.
{"title": "A matched pair for the selective deposition of Ru: Ru(tmm)(CO)₃, with Et₂S as the inhibitor, on Ru(0001) and on SiO₂", "precursor": "Ru(tmm)(CO)₃ [tricarbonyl(trimethylenemethane)ruthenium]", "inhibitor": "Et₂S [diethyl sulfide]", "co-reactant": "H₂ [hydrogen]", "series": ["Selective deposition: Ru(tmm)(CO)₃ [tricarbonyl(trimethylenemethane)ruthenium], after each inhibitor, on two surfaces. The first is bare Ru(0001), and the second is amorphous SiO₂ with 4.1 OH per nm²"], "method": "Plane-wave PAW DFT, on periodic slabs. Learned potentials quenched any glass and proposed the poses and paths, and r²SCAN+rVV10 refined the lowest, so it gives the structures, bond lengths and charges. The other functionals' energies are single points on those structures, with hybrids only where the slab has a gap. A lower pose or path may exist, and only a few sorts of first reaction were searched. On a layer those were up to three sorts at what is left of the surface, and one attack on the inhibitor.", "known_errors": "Such calculations failed our test of whether they predict a measured selectivity. A kinetic rule, which we fixed beforehand, turned their energies into a call of growth on one surface, on the other, or with no selectivity. It was right for 22 of 50 published cases (44%), where always saying “no selectivity” is right for 25. Of the 25 selective cases it got 6 and had 3 backwards, and it called 9 of the other 25 selective. Where all the functionals agreed it was right for 19 of 38. On 24 further cases it got 11, as does that same guess. This tests the slabs, the energies and that rule together, and says nothing of any one energy's accuracy. The simpler comparisons of rates that are given here weren't tested themselves, and neither they nor the methods' agreement should be read as a forecast of whether or where a film grows. Each surface is one small, ideal patch, which is taken to stay as it is. A rate is that of the most reactive site that was found, however scarce, so a face with few such sites can seem as reactive as one with many. Steps, grain boundaries, dirt, later reactions, the precursor's decomposition in the gas and the growth of nuclei are left out, so a ratio of first steps' rates isn't a film's selectivity. This method's transition states missed our check against measurements: r²SCAN+rVV10 put 18 of 19, mostly of small molecules on silicon and metals, lower against the gas than experiments do, and was off by 0.38 eV on average (76% of their mean size, or 3.7 decades in a rate at 250 °C), and rev-vdW-DF2 by 0.30 eV (59%). A second check judged r²SCAN+rVV10's mean errors by pass marks that we fixed beforehand. Its measurements are mostly of small molecules, and its desorptions mostly of weakly bound ones, near 200 K. The 55 free-energy barriers to desorption from metals were 22% off, mostly too high, which passes, but is no better than guessing one value for all (rev-vdW-DF2 was 30% off, mostly too low, and misses). Without Au and Ag r²SCAN+rVV10's error is 32%, which would miss. The 31 on bare oxides and graphite were 18% off, which passes (rev-vdW-DF2 was 29% off, and misses). The 20 prefactors of desorption were 1.5 decades off, mostly too high, which only just passes, but is no better than guessing one value for all. The 16 free-energy barriers to a first reaction on metals were 26% off, mostly too low, which misses (rev-vdW-DF2 was 26% off, mostly too low, and misses). The 14 free-energy barriers to a layer's decomposition on metals were 51% off, mostly too high, which misses, and is no better than guessing one value for all (rev-vdW-DF2 was 50% off, and misses). The worst was four times too high, in a perfect layer that left its fragments no free site, and 3 more layers gave no value. The 10 chances that a precursor reacts at a collision were 4.2 decades off, too high in 8, which misses, and is no better than guessing one value for all (rev-vdW-DF2 was 4.0 decades off, too high in 8, and misses). About half of those references are our estimates from the dose that saturates a face, whereas the calculation is for its best site. The 12 chances that H₂ or CH₄ reacts at a collision with a metal were 1.6 decades off, too high in 12, which passes (rev-vdW-DF2 was 1.0 decades off, too high in 10, and passes). The 43 full layers' densities were 27% off, which misses. On metals the outcome was right for 42 of 43 molecules that react on heating, and 18 of 27 that leave whole, which misses. Another 5 of its slowest cases hadn't ended. No rate was checked for a precursor of Mo, Ru or Hf, on a native oxide, or for any precursor on a layer. The SiO₂ slab isn't in its lowest form. The values here count from the slab as it was prepared, unless they say otherwise.", "definitions": "Energies are electronic ones, in eV, with no zero-point term. A binding energy, a top and a reaction energy count from the surface and the molecule apart, and are negative where they lie lower. A reaction's top is its highest saddle, or what stands in for one, and its products may lie higher still. Its barrier is that top above the whole molecule's bound state, as it's given. No barrier was searched between that state and the gas or a path's start, so the desorption barrier is taken as the binding's size. A reaction's values are those of the site where its path was followed, and its product may lie lower at another. A table of the fastest reaction's rates takes each method's own fastest at each temperature. But on a layer each reaction's way in from the gas was followed too, and gives the top where it's the harder step. A layer's loss counts from the intact layer, with any co-reactant apart. It's that of one of the better-held molecules, so a weaker one may go sooner, and the last ones later. A method that has no value for it is given r²SCAN+rVV10's in the fates. Those and the uptakes are a freshly dosed layer's, before any co-reactant. A star marks what is bound to the surface, and ·H a molecule or ligand that has taken up a hydrogen.", "rates": {"about": "Rates are by transition-state theory, from each named method's energies on r²SCAN+rVV10's structures, with a value for each temperature. The spread is the range of the methods' logarithms. rev-vdW-DF2 and optB88-vdW are close kin, so their agreement shows little. Gases are ideal, with their translation, rigid rotation, symmetry number and spin. Calculated vibrations are r²SCAN+rVV10's harmonic ones, of the whole molecule and of the surface's light atoms that it engages. A small imaginary one counts as real, and any under 50 cm⁻¹ is raised to that. Estimated vibrations come from a rule of ours, which turns a gas's rigid motions into soft vibrations and is fitted to calculated ones, so their prefactors are only typical ones. On 919 calculated states, most of them outside that fit, it misses the free energy's thermal part by 12% on average (about 13-fold in a rate at 280 °C), and by far more with bulky ligands, so it's shifted to match a like calculated state where there is one. For a bulky precursor that is bonded or reacting on an insulator's layer, that shift instead comes from fits of ours to how tightly its structure is held, made on about 4,000 calculated states. With each face left out in turn, they miss those states' thermal part by 5% on average (about threefold in a rate at 250 °C). They're less sure in the most crowded states, and at a top that is no saddle. On a conductor's layer the same fits are used, and are less sure, since they were made on insulators. They're corrected there by half of their mean miss on the clean face, for that precursor or else for others. Every site is taken to cover 0.2 nm², to match the calculated one, to ignore its neighbours and to trap each molecule that strikes it while it's empty. Desorption follows from that by detailed balance. “At once” marks a constant over kT/h, about 10¹³ s⁻¹, where this theory fails and no spread is given. A reaction's rate is how fast an unreacted site is converted for good, if that were its only reaction. A product can fall back until its by-product leaves, or until a further step uses it up, which is assumed to take a second. Only the time that a site spends unreacted is counted, so a rate can exceed that step's. A layer's group that leaves as a molecule counts as lost only once it's in the gas. An H atom that splits off an arriving molecule on a metal is assumed not to return. The rate includes the wait for a molecule, so it can't exceed the collisions, and methods that all reach that limit may still differ on the barrier. Tunnelling, other conformers and a weakly bound molecule's free gliding are left out, so the spread isn't the whole error. These are single steps on an ideal face, and not rates of growth.", "celsius": [150, 250, 350], "pressures_Pa": {"precursor": 10, "inhibitor": 100, "co-reactant": 100}}, "surfaces": {"Ru(0001)": {"is": "bare Ru(0001)", "work_function_eV": {"r²SCAN+rVV10": 5.15}}, "SiO₂": {"is": "amorphous SiO₂ with 4.1 OH per nm²", "note": "This is one patch of 1.5 nm² of one glass, whose sites differ from each other and from other patches'. It has strained small rings, and hollows about 5 Å deep.", "its_form_here": "These are the values of another form of the surface, 0.02 eV below the prepared one in r²SCAN+rVV10, to which it relaxed once a molecule was taken off.", "slab's_band_edges_from_the_vacuum_eV": {"r²SCAN+rVV10": {"highest_filled": -7.92, "lowest_empty": -1.73}, "HSE06-D3(BJ)": {"highest_filled": -8.86, "lowest_empty": -1.55}}}}, "precursor_on_the_clean_surfaces": {"Ru(0001)": {"cell": "1.01 nm², 64 atoms before the gas, 3×3 k-points and 540 eV", "doubts": ["Some of these results are doubtful; see the notes after them."], "whole_molecule": {"held_by": "10 bonds between its C and the face's Ru, 3 bonds between its Ru and the face's Ru and 1 bond between its O and the face's Ru", "shortest_distances_Å": {"its C to the face's Ru": 2.0, "its Ru to the face's Ru": 2.66, "its O to the face's Ru": 2.19}, "its_most_stretched_bond": "Ru–C, by 61%", "bader_charge_of_the_bound_molecule_e": -1.39, "binding_energy_eV": {"r²SCAN+rVV10": -4.17, "rev-vdW-DF2": -3.54, "optB88-vdW": -3.2, "spread": "0.97 eV (23%)"}, "vibrations": "calculated", "desorption": {"log10_prefactor_per_second_at_250_C": 18.9, "log10_rate_constant_per_second": {"r²SCAN+rVV10": [-32.3, -22.5, -15.8], "rev-vdW-DF2": [-24.7, -16.3, -10.7], "optB88-vdW": [-20.7, -13.1, -8.0], "spread": [11.6, 9.4, 7.8]}}}, "fastest_reaction_by_r²SCAN+rVV10_at_250_C": {"equation": "Ru(tmm)(CO)₃ → C₇H₅O₃Ru* + H*, by C–H scission", "doubts": ["Its top is the highest structure on the lowest way through all that DFT's search calculated, and may be no true saddle.", "Some of these results are doubtful; see the notes after them."], "sort": "scission of one of its C–H bonds", "lengths_at_its_top_Å": {"C–H, parting": 1.57}, "bader_charge_of_the_gas's_atoms_at_its_end_e": -1.74, "reaction_energy_eV": {"r²SCAN+rVV10": -4.55, "rev-vdW-DF2": -3.88, "optB88-vdW": -3.49, "spread": "1.06 eV (23%)"}, "vibrations": "calculated", "log10_prefactor_per_second_at_250_C": 13.1, "notes_on_the_results": {"doubts": ["An approximate top stands in for its transition state, so its rate is rough."]}}, "other_reactions": [{"equation": "Ru(tmm)(CO)₃ → Ru(tmm)(CO)₂* + CO*", "doubts": ["Some of these results are doubtful; see the notes after them."], "r²SCAN+rVV10": {"reaction_energy_eV": -4.26}, "notes_on_the_results": {"doubts": ["At 250 °C its product mostly falls back.", "Its top has no imaginary vibration among the atoms that were moved, so it's very flat, or needs more of the face to move.", "Its reaction energy is that of a lower form of the product, to which no way was calculated."]}}], "notes_on_the_results": {"doubts": ["The bound molecule has a bond far longer than in the gas (Ru–C, by 61%), so it's only loosely called whole. Its binding, and the barriers that count from it, are those of a molecule that has already opened or partly come apart."]}}, "SiO₂": {"cell": "1.45 nm², 101 atoms before the gas, 1×1 k-points and 540 eV", "whole_molecule": {"held_by": "1 hydrogen bond between its O and the face's H", "shortest_distances_Å": {"its O to the face's H": 2.04}, "bader_charge_of_the_bound_molecule_e": 0.04, "binding_energy_eV": {"r²SCAN+rVV10": -0.86, "rev-vdW-DF2": -0.73, "optB88-vdW": -1.06, "HSE06-D3(BJ)": -0.93, "ωB97M-V": -0.89, "spread": "0.33 eV (38%)"}, "vibrations": "calculated", "desorption": {"log10_prefactor_per_second_at_250_C": 17.6, "log10_rate_constant_per_second": {"r²SCAN+rVV10": [8.8, 10.5, 11.6], "rev-vdW-DF2": [10.3, 11.7, 12.7], "optB88-vdW": [6.3, 8.5, 9.9], "HSE06-D3(BJ)": [7.9, 9.8, 11.0], "ωB97M-V": [8.4, 10.2, 11.4], "spread": [4.0, 3.2, 2.8]}}}, "fastest_reaction_by_r²SCAN+rVV10_at_250_C": {"equation": "O–H* + Ru(tmm)(CO)₃ → O–Ru(CO)₃(tmm·H)*", "doubts": ["Some of these results are doubtful; see the notes after them."], "sort": "addition of the face's O–H to its tmm ligand and its Ru", "lengths_at_its_top_Å": {"O–H, parting": 1.51, "H–C, forming": 1.3, "Ru–O, forming": 3.41}, "bader_charge_of_the_gas's_atoms_at_its_end_e": 0.73, "reaction_energy_eV": {"r²SCAN+rVV10": -1.23, "rev-vdW-DF2": -1.05, "optB88-vdW": -1.39, "HSE06-D3(BJ)": -1.19, "ωB97M-V": -1.33, "spread": "0.34 eV (28%)"}, "vibrations": "calculated", "log10_prefactor_per_second_at_250_C": 12.0, "notes_on_the_results": {"doubts": ["By r²SCAN+rVV10 at 250 °C its product mostly falls back, so its rate rests on the assumed further step, and would be higher if that is quicker.", "Its reaction energy is that of a lower form of the product, to which no way was calculated."]}}, "other_reactions": [{"equation": "Ru(tmm)(CO)₃ → Ru(tmm)(CO)₂* + CO", "doubts": ["Some of these results are doubtful; see the notes after them."], "r²SCAN+rVV10": {"reaction_energy_with_the_by_product_in_the_gas_eV": 0.93}, "notes_on_the_results": {"doubts": ["Its saddle is very loose, or another motion's."]}}]}}, "inhibitor_on_the_clean_surfaces": {"Ru(0001)": {"cell": "1.01 nm², 64 atoms before the gas, 3×3 k-points and 510 eV", "whole_molecule": {"held_by": "2 bonds between its S and the face's Ru", "shortest_distances_Å": {"its S to the face's Ru": 2.31}, "bader_charge_of_the_bound_molecule_e": 0.04, "binding_energy_eV": {"r²SCAN+rVV10": -2.42, "rev-vdW-DF2": -2.12, "optB88-vdW": -2.05, "spread": "0.37 eV (15%)"}, "vibrations": "calculated", "desorption": {"log10_prefactor_per_second_at_250_C": 17.2, "log10_rate_constant_per_second": {"r²SCAN+rVV10": [-10.7, -5.4, -1.8], "rev-vdW-DF2": [-7.1, -2.4, 0.7], "optB88-vdW": [-6.3, -1.8, 1.2], "spread": [4.4, 3.6, 3.0]}}}, "fastest_reaction_by_r²SCAN+rVV10_at_250_C": {"equation": "Et₂S → C₄H₉S* + H*, by C–H scission", "doubts": ["Some of these results are doubtful; see the notes after them."], "sort": "scission of one of its C–H bonds", "lengths_at_its_top_Å": {"C–H, parting": 1.45}, "bader_charge_of_the_gas's_atoms_at_its_end_e": -0.49, "reaction_energy_eV": {"r²SCAN+rVV10": -2.79, "rev-vdW-DF2": -2.41, "optB88-vdW": -2.25, "spread": "0.54 eV (19%)"}, "vibrations": "calculated", "log10_prefactor_per_second_at_250_C": 12.9, "notes_on_the_results": {"doubts": ["By r²SCAN+rVV10 at 250 °C its H could return within a second, so its rate holds only if that H is carried off.", "Its reaction energy is that of a lower form of the product, to which no way was calculated."]}}, "other_reactions": [{"equation": "Et₂S → C₂H₅S* + C₂H₅*", "doubts": ["Some of these results are doubtful; see the notes after them."], "r²SCAN+rVV10": {"reaction_energy_eV": -3.11}, "notes_on_the_results": {"doubts": ["Another proposed path, which might be lower, came to nothing in DFT.", "A path with a saddle 1.14 eV lower was passed over, for its poorer product or its other stages."]}}]}, "SiO₂": {"cell": "1.45 nm², 101 atoms before the gas, 1×1 k-points and 540 eV", "whole_molecule": {"held_by": "2 hydrogen bonds between its S and the face's H", "shortest_distances_Å": {"its S to the face's H": 2.28}, "bader_charge_of_the_bound_molecule_e": 0.1, "binding_energy_eV": {"r²SCAN+rVV10": -0.97, "rev-vdW-DF2": -0.97, "optB88-vdW": -1.18, "HSE06-D3(BJ)": -1.1, "ωB97M-V": -0.96, "spread": "0.22 eV (23%)"}, "vibrations": "calculated", "desorption": {"log10_prefactor_per_second_at_250_C": 16.0, "log10_rate_constant_per_second": {"r²SCAN+rVV10": [5.8, 7.8, 9.1], "rev-vdW-DF2": [5.9, 7.8, 9.1], "optB88-vdW": [3.4, 5.9, 7.5], "HSE06-D3(BJ)": [4.4, 6.6, 8.1], "ωB97M-V": [6.0, 7.9, 9.2], "spread": [2.6, 2.0, 1.7]}}}, "reactions": "None was found, of the sorts that are searched."}}, "inhibitor_layers": {"Ru(0001)": {"form": "a layer of C₂H₅S and C₂H₅ from Et₂S, held by S–Ru bonds (Et₂S → C₂H₅S* + C₂H₅*)", "molecules_in_the_cell": 4, "molecules_per_nm2": 2.5, "height_Å": 5.0, "bonds_to_the_face_of_its_largest_fragment": {"S–Ru": {"for_each_molecule": 3.0, "mean_Å": 2.31}}, "share_of_the_face_hidden_from_above": 0.87, "widest_opening_from_above_Å": 1.4, "widest_opening_with_one_missing_Å": 4.5, "energy_of_adding_the_first_eV": {"r²SCAN+rVV10": -3.36, "rev-vdW-DF2": -2.95, "optB88-vdW": -2.78, "spread": "0.58 eV (17%)"}, "loss_by_heat": {"equation": "C₂H₅S* → C₂H₅* + S*", "doubts": ["Some of these results are doubtful; see the notes after them."], "reaction_energy_eV": {"r²SCAN+rVV10": -0.4, "rev-vdW-DF2": -0.35, "optB88-vdW": -0.33, "spread": "0.07 eV (18%)"}, "vibrations": "calculated and estimated", "log10_rate_of_crossing_its_top_per_molecule_per_second": {"r²SCAN+rVV10": [6.2, 7.5, 8.5], "rev-vdW-DF2": [7.3, 8.4, 9.2], "optB88-vdW": [7.6, 8.7, 9.4], "spread": [1.4, 1.2, 0.9]}, "notes_on_the_results": {"doubts": ["By r²SCAN+rVV10 at 250 °C its product mostly falls back, so its rate of crossing is an upper limit on its decomposing by this path.", "In C₂H₅S* → C₂H₅* + S* nothing was followed to the gas. Its products lie where the path ended, which may be far above their lowest places. So the molecule may decompose nearly as fast as it crosses that top.", "The layer is crowded, in that its weakest molecule gains 0.5 eV less than a lone one in r²SCAN+rVV10. Any one molecule's loss can relieve that, so a fast loss may only thin the layer."]}}, "loss_by_H₂": {"equation": "C₂H₅S* + H₂ → C₂H₆S + H*", "doubts": ["Some of these results are doubtful; see the notes after them."], "note": "In r²SCAN+rVV10 its top is crossed far faster than this, and the rate is set by the escape of what leaves.", "reaction_energy_with_the_by_product_adsorbed_eV": {"r²SCAN+rVV10": 0.75, "rev-vdW-DF2": 0.78, "optB88-vdW": 0.79, "spread": "0.04 eV (5%)"}, "reaction_energy_with_the_by_product_in_the_gas_eV": {"r²SCAN+rVV10": 1.74, "rev-vdW-DF2": 1.59, "optB88-vdW": 1.63, "spread": "0.15 eV (9%)"}, "vibrations": "calculated", "log10_rate_per_molecule_per_second": {"r²SCAN+rVV10": [-11.6, -7.8, -5.2], "rev-vdW-DF2": [-9.9, -6.4, -4.0], "optB88-vdW": [-10.3, -6.7, -4.3], "spread": [1.7, 1.4, 1.2]}, "notes_on_the_results": {"doubts": ["This is of H₂'s binding. The bound molecule has a bond far longer than in the gas (H–H, by 28%), so it's only loosely called whole.", "The layer is crowded, in that its weakest molecule gains 0.5 eV less than a lone one in r²SCAN+rVV10. Any one molecule's loss can relieve that, so a fast loss may only thin the layer."]}}}, "SiO₂": {"no_layer": "No layer was built, since by r²SCAN+rVV10 the whole molecule leaves within a second even at 100 °C, and no reaction that was found would leave a lasting product within an hour at 1 kPa and up to 400 °C."}}, "precursor_on_a_full_layer": {"Ru(0001)": {"note": "These take the layer as given, though r²SCAN+rVV10 doesn't show it to stay at 150 or 250 or 350 °C.", "cell": "1.57 nm², with 160 atoms in the slab and its layer, 2×2 k-points and a cutoff of 540 eV", "whole_molecule": {"held_by": "no bond or hydrogen bond, going by distances", "shortest_distances_Å": {"its H to an inhibitor's H": 2.28}, "height_of_its_Ru_above_the_undisturbed_layer's_highest_heavy_atom_Å": 2.2, "bader_charge_of_the_bound_molecule_e": -0.02, "binding_energy_eV": {"r²SCAN+rVV10": -0.68, "rev-vdW-DF2": -0.59, "optB88-vdW": -0.83, "spread": "0.24 eV (35%)"}, "vibrations": "estimated", "desorption": {"log10_prefactor_per_second_at_250_C": 17.6, "log10_rate_constant_per_second": {"r²SCAN+rVV10": [10.8, 12.1, 13.0], "rev-vdW-DF2": [11.9, 13.0, "at once"], "optB88-vdW": [9.0, 10.6, 11.7], "spread": [2.9, 2.4, null]}}}, "other_reactions": [{"equation": "[C₂H₅S]* + Ru(tmm)(CO)₃ → [C₂H₅S]Ru(tmm)(CO)₂* + CO, where the inhibitor's group is in square brackets", "doubts": ["Some of these results are doubtful; see the notes after them."], "r²SCAN+rVV10": {"reaction_energy_with_the_by_product_in_the_gas_eV": 1.17}, "notes_on_the_results": {"doubts": ["Its saddle wasn't followed down to the reactants and the products."]}}]}}, "comparison": {"about": "These are calculated steps on ideal slabs, and no forecast of whether or where a film grows, even where the methods agree. A rule that we built on such steps called 22 of 50 published cases of selective deposition rightly (44%), where always saying “no selectivity” gets 25. What follows comes from the same states as the rates above. The precursor's uptake is how often an empty site gains it for at least a second. Where the bound molecule stays that long, every collision is assumed to count, less any that a calculated saddle before that state turns back. Otherwise it's the collisions times the chance of its likeliest reaction that leaves its central atom there. It has a range where a product can fall back or carry that atom off, or where the whole molecule, if it ignored its neighbours, would fill most sites but leaves within a second, as the further step that uses that state up takes a second or no time. Where r²SCAN+rVV10 has a by-product leave within that second, its calculated exit is the further step, and gives no range. By our own criterion the inhibitor stays where a lone molecule takes the layer's form within 100 s at 100 Pa, and then can't return to the gas within a second. A form that loses an H to a metal, or an acidic one to a bare metallic nitride's N or a metal's adsorbed O (whose hop to the metal is assumed), stays instead unless it's over 0.2 eV uphill in free energy, with that H adsorbed or gone as H₂ at 0.1 Pa, and always where we lack the H's energy. The layer is then taken to be complete, unless heat removes one of its molecules, or takes one over the top of a scission on a metal (other than a β hydrogen's), within a second, which may only thin it, and the precursor then has no rate. Nor has it where a form that wouldn't last crosses such a top, or loses one of two fragments other than H, sooner than it returns to the gas. Otherwise, where no form stays the surface is taken to be clean, though a few molecules may still break there, and where only another form does, whose layer wasn't calculated, the precursor has no rate. A layer is full by our own cut-off on what a further molecule gains, and a missing molecule's site is as it was before the inhibitor came. Further bonds, cross-links and reactions of a molecule's leftover ligands are left out, and only a few sorts of loss were searched. A form that has given off a by-product is assumed not to return, though on a hydroxylated oxide it might, by taking a neighbouring OH's proton.", "the_inhibitor's_fate": {"Ru(0001)": {"r²SCAN+rVV10": ["thins or decomposes", "thins or decomposes", "thins or decomposes"], "rev-vdW-DF2": ["thins or decomposes", "thins or decomposes", "thins or decomposes"], "optB88-vdW": ["thins or decomposes", "thins or decomposes", "thins or decomposes"]}, "SiO₂": {"r²SCAN+rVV10": ["doesn't stay", "doesn't stay", "doesn't stay"], "rev-vdW-DF2": ["doesn't stay", "doesn't stay", "doesn't stay"], "optB88-vdW": ["doesn't stay", "doesn't stay", "doesn't stay"], "HSE06-D3(BJ)": ["doesn't stay", "doesn't stay", "doesn't stay"], "ωB97M-V": ["doesn't stay", "doesn't stay", "doesn't stay"]}}, "log10_of_the_precursor's_uptake_on_Ru(0001)_over_that_on_SiO₂": {"without the inhibitor": {"r²SCAN+rVV10": [7.6, 8.0, "7.0 to 9.6"], "rev-vdW-DF2": [8.5, "7.9 to 9.6", "7.5 to 11.0"], "optB88-vdW": [4.5, "4.7 to 6.4", "4.8 to 8.3"], "spread": [4.0, 3.3, 2.7]}}, "at_250_C": {"the inhibitor": "By r²SCAN+rVV10, on Ru(0001) the inhibitor thins or decomposes, and on SiO₂ it doesn't stay. On Ru(0001) heat breaks up a better-held molecule of the layer in very roughly 10^-8 s (C₂H₅S* → C₂H₅* + S*, -0.4 eV), though its fragments may rejoin. What that leaves can differ from the calculated gap. On Ru(0001) the layer's form comes from scission of its C–S bond, but a lone molecule mostly reacts by scission of one of its C–H bonds, from which no way to that form was calculated.", "without the inhibitor": "By r²SCAN+rVV10, on Ru(0001) the precursor binds by 4.2 eV and stays, and is assumed to be taken up at every collision, which is an upper limit, as any barrier on its way in is left out. On Ru(0001) its bound state already has a bond far longer than in the gas, and so is partly reacted. On SiO₂ the precursor is taken up by reacting (O–H* + Ru(tmm)(CO)₃ → O–Ru(CO)₃(tmm·H)*), at about 10^-4 s⁻¹. Its calculated uptake is at least tenfold faster on Ru(0001) by all 3 methods."}}, "run_times": {"about": "Measured hours of all the calculations that this pair draws on, most of which other records share. A card is a GPU.", "programs": ["dft", "dft", "PET-MAD-S 1.6.0", "simple-dftd3 1.7"], "r²SCAN+rVV10": {"core_hours": 2233.42}, "rev-vdW-DF2": {"core_hours": 193.29}, "optB88-vdW": {"core_hours": 247.67}, "HSE06-D3(BJ)": {"core_hours": 1.38, "card_hours": 0.05}, "ωB97M-V": {"core_hours": 4.95, "card_hours": 0.12}, "searches, and other runs": {"core_hours": 560.17, "card_hours": 0.18}}}